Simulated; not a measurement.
{"formula": "MgRh5Zn6", "space_group": "Immm", "property": "relaxed structure and formation energy", "method": {"name": "r²SCAN", "program": "dft", "known_error": "On alloys and other crystals with few anions or none in our tests, it missed measured formation enthalpies by 0.05 eV per atom and volumes by 1.5% on average. Its competing phases and elements may have used any of our builds. Put on one zero, their energies agreed within 0.13 meV per atom in nine of ten, but about one magnetic run in fifty ended in another state."}, "notes": ["A learned potential took the relaxation's first steps, and DFT finished it. No distortion of lower symmetry was looked for, except any that an order of spins or orbitals brings, so the crystal may be unstable against one.", "The hull is built from a list of measured and predicted phases of these elements, in the same method. Most of those were relaxed by a learned potential and then loosely by DFT, which in a few left the potential's cell as it was.", "In our tests the cohesive energies of 22 transition metals missed by 0.4 eV per atom on average, and a compound carries its elements' errors in proportion.", "The states at the Fermi level are averaged over about 0.1 eV.", "A label such as Rh1 counts that element's sites, in the structure's order.", "The formation energy is relative to hcp Mg, fcc Rh and hcp Zn.", "Our list of phases has no other structure of this formula, so none was compared."], "values": {"formation_energy_eV_per_atom": -0.472, "energy_above_hull_meV_per_atom": 0, "cohesive_energy_eV_per_atom": 3.62, "band_gap_eV": 0.0, "states_at_fermi_level_per_eV_per_atom": 0.28, "unenhanced_sommerfeld_coefficient_mJ_per_K2_per_mol_of_atoms": 0.67, "density_g_per_cm3": 9.45, "volume_Å3_per_atom": 13.63, "magnetic_order": "none", "dimensions_of_bonding": 3, "is_polar": false, "nearest_neighbours_Å": {"Rh–Zn": 2.53, "Mg–Zn": 2.69}, "neighbours": {"Mg": "8 Zn (4 at 2.69 and 4 at 2.72 Å) and 6 Rh (4 at 2.88 and 2 at 3.04 Å)", "Rh1": "8 Zn (4 at 2.53 and 4 at 2.65 Å), 4 Rh at 3.01 Å and 2 Mg at 3.04 Å", "Rh2": "8 Zn (2 at 2.54, 2 at 2.56 and 4 at 2.57 Å) and 6 Rh (2 at 3.01, 2 at 3.05 and 2 at 3.10 Å)", "Rh3": "8 Zn (2 at 2.56, 2 at 2.63 and 4 at 2.66 Å), 2 Mg at 2.88 Å and 4 Rh (2 at 3.05 and 2 at 3.10 Å)", "Zn1": "6 Rh (2 at 2.53, 2 at 2.54 and 2 at 2.56 Å), 2 Mg at 2.69 Å and 5 Zn (1 at 2.78 and 4 at 3.06 Å)", "Zn2": "7 Rh at 2.56 to 2.66 Å, 1 Mg at 2.72 Å and 5 Zn (2 at 2.87, 1 at 2.90 and 2 at 3.06 Å)"}, "lowest_mixture_of_other_formulas": [{"formula": "Rh3Zn4", "space_group": "R-3", "share_of_atoms": 0.686, "formation_energy_eV_per_atom": -0.451, "structure_is_from": "Alexandria"}, {"formula": "MgRh3Zn4", "space_group": "P4/mmm", "share_of_atoms": 0.196, "formation_energy_eV_per_atom": -0.454, "structure_is_from": "Alexandria"}, {"formula": "Mg6Rh5Zn", "space_group": "Immm", "share_of_atoms": 0.118, "formation_energy_eV_per_atom": -0.474, "structure_is_from": "Alexandria"}], "energy_above_that_mixture_meV_per_atom": -18}, "structure": {"cell": {"a": 4.238, "b": 6.079, "c": 12.7}, "sites": [["Mg", "2a", 0, 0, 0], ["Rh", "2d", 0.5, 0, 0.5], ["Rh", "4i", 0, 0, 0.3322], ["Rh", "4j", 0.5, 0, 0.1535], ["Zn", "4h", 0, 0.2283, 0.5], ["Zn", "8l", 0, 0.2611, 0.1742]], "relaxed_in": "r²SCAN", "before_relaxation": {"source": "a calculated one from the Alexandria database", "space_group": "Immm", "cell": {"a": 4.284, "b": 6.159, "c": 12.868}, "sites": [["Mg", "2a", 0, 0, 0], ["Rh", "2d", 0.5, 0, 0.5], ["Rh", "4i", 0, 0, 0.3324], ["Rh", "4j", 0.5, 0, 0.1533], ["Zn", "4h", 0, 0.2289, 0.5], ["Zn", "8l", 0, 0.2606, 0.174]]}}, "notes_on_the_results": {"notes": ["The relaxed crystal is itself among the listed phases, one from Alexandria.", "No lower state came from starting with parallel spins."]}, "run_times": {"relaxation_and_ground_state": ["The learned potential PET-MAD, first guess at the structure, which DFT may not use (12 atoms): 11 s on 4 vCPUs (AMD EPYC).", "r²SCAN single point, 5 runs (12 atoms): from 12 s (192 k-points, light settings) to 29 s (540 k-points) on 4 vCPUs (AMD EPYC), summing to 95 s.", "r²SCAN relaxation (12 atoms, 243 k-points, 4 steps): 9 s on 16 vCPUs (AMD EPYC).", "r²SCAN single point with band energies (12 atoms, 243 k-points, bands at 210 k-points): 15 s on 16 vCPUs (AMD EPYC).", "Together these used 13 vCPU-minutes."]}}